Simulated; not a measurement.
{"formula": "V2Fe3Ge", "space_group": "P6_3/mmc", "property": "magnetocrystalline anisotropy and orbital moments", "method": {"name": "r²SCAN with spin–orbit coupling, in the projected form, by second variation, summed by tetrahedra, without the spins' canting", "program": "dft", "known_error": "On 20 ferromagnetic metals in our tests, given their measured structures and orders, it had the measured easy direction for 16 and the anisotropy constant within a factor of two for 10, but another order can reverse its sign. r²SCAN has no unique form for spins that can tilt. On 60 random magnets with small cells, in the DFT code but with smearing, older PAW data and coarser k-meshes, the spin–orbit part in its multicollinear form, which we trust less, differed from the projected form's by a median of 21%, and had the other sign for 6."}, "notes": ["The anisotropy is for 0 K, and includes the dipolar energy. We haven't tested the orbital moments against measurements.", "The remaining notes are on the crystal's structure and ground state.", "r²SCAN puts the magnetic metals Cr, Fe and Co too low in energy beside many of their compounds, so one that has been made can seem unstable, most of all where that element is among its competing phases.", "r²SCAN can give a metal moments that are too large, or that the real one lacks, and can choose the wrong order.", "r²SCAN's large moments on V made several metals' volumes over 5% too large in our tests."], "values": {"anisotropy_constant_MJ_per_m3": 0.55, "anisotropy_energy_meV_per_magnetic_atom": 0.053, "easy_axis": "c", "direction_is_clear_of_the_k_point_error": true, "orbital_moments_μB": {"spins along c": {"V": -0.031, "Fe": 0.044}, "spins along a": {"V": -0.032, "Fe": 0.046}}}, "structure": {"cell": {"a": 4.737, "c": 7.975}, "sites": [["V", "4f", "1/3", "2/3", 0.0661], ["Fe", "6h", 0.8282, 0.6564, 0.25], ["Ge", "2a", 0, 0, 0]], "relaxed_in": "r²SCAN", "starting_structure": "a calculated one from the Alexandria database"}, "ground_state": {"method": "r²SCAN", "program": "dft", "energy_above_hull_meV_per_atom": 121, "magnetic_order": "antiferromagnetic"}, "notes_on_the_results": {"notes": ["In the calculated order, spins are parallel out to 2.44 Å, and opposed in all of the Fe–V pairs at 2.79 Å and in none at 2.85 Å. The real crystal's pattern can be another.", "Spin–orbit coupling is added to the collinear state by second variation. In r²SCAN the spin moments within atomic spheres are V ±1.65, Fe ±2.49 μB. The magnetic atoms are taken to be those of V and Fe.", "The easy axis is c. Spins at right angles to it, along a, cost 0.053 meV per magnetic atom more, so K = 0.55 MJ/m³, to within about 0.04 from the k-points and how they are summed.", "In meV per magnetic atom, the energy along a less that along c is made of +0.084 from spin–orbit coupling in second variation with smearing, +0.006 from removing the smearing and −0.037 from the dipolar fields between the atoms (without a sample's shape). Half the change in each element's spin–orbit energy is V −0.014, Fe +0.087, Ge +0.006. That splits what two elements cause together equally between them, and would add up to the first part if second order were exact.", "Orbital moments are means over a site's atoms, projected on orthogonalised (Löwdin) atomic orbitals, in second variation, and positive where parallel to the atom's spin.", "The dipolar part is summed over the spin density of the run without spin–orbit coupling. It leaves out each atom's field on itself, taking an atom to be all the points that lie nearest to it. With touching spheres as the atoms, it would be −0.035 meV per magnetic atom, in place of −0.037.", "In its projected form, r²SCAN sees the spin density only along the direction that is being tested, so a tilt of the spins away from that direction has no exchange field. Symmetry lets the spins cant when they lie along some of these directions. The projected form leaves out the energy of that canting, which can exceed the whole anisotropy, and reverse its sign.", "The finest k-mesh has 2,560 points. The directions' energies are summed on it by tetrahedra, which have no smearing but converge more slowly with the k-mesh. The density, the spin and orbital moments and the elements' shares have a Gaussian smearing of 0.1 eV. The PAW data and the cutoff, of 561 eV, are the defaults of the DFT code."]}, "run_times": {"this_property": ["r²SCAN single point (12 atoms, 320 k-points, spin-polarised): 63 s on 4 vCPUs (Intel Xeon).", "NumPy and SciPy, dipolar sum over the spin density: 10 s on 4 vCPUs (Intel Xeon).", "r²SCAN single point with force-theorem magnetic anisotropy, continued from the converged state (12 atoms, 320 k-points, 2,560-point k-mesh for the non-self-consistent bands, spin-polarised): 11 min on 4 vCPUs (Intel Xeon).", "Together these used 49 vCPU-minutes."]}}